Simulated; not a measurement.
{"fragment": "Hf(NH2)CpCl2", "formula": "HfC5H7NCl2", "abbreviations": {"Cp": "cyclopentadienyl, C5H5"}, "face": "HfN(100)", "about": "Part of a network of reactions for the thermal atomic layer deposition of HfN on itself. The slab was cut from the crystal at rev-vdW-DF2's lattice (a = 4.529 Å), and is 6.9 Å thick, with its lowest 50% of atoms held and Hf and N outermost. In rev-vdW-DF2 it had the lowest surface energy of 6 endings with the film's own formula, of 6 low-index faces that aren't polar, each in its smallest cell. In rev-vdW-DF2's tests of this slab with Cl, CO and an adatom, a finer k-mesh than the energies' moved an energy of adsorption by up to 0.02 eV (1.1%), a wider cell (where the site was the same) by 0.01 eV (0.6%), and more held layers by 0.07 eV (3.0%), where the percentages are of those energies' mean size. Its low work function can bring the program's warning of density in the vacuum, but 7.5 Å more vacuum moved the energies of NH₃, NH₂ and Br by at most 0.001 eV (0.1% of their binding). Vibrations are taken on a rigid slab, so by the reduced mass the stretch of a bond to one of its N, other than H's, can be a quarter or more too low.", "method": "Plane-wave PAW DFT. rev-vdW-DF2 made the structures and vibrations, from starts that learned potentials proposed, and r²SCAN+rVV10, optB88-vdW and RPBE are single points on those structures. optB88-vdW is close kin to rev-vdW-DF2, so their agreement shows little, and RPBE has no dispersion, so it binds large fragments too weakly. A star marks what is adsorbed. Each fragment is alone in its cell on a clean face, where a film that grows is crowded and rough. Energies are electronic, with no zero-point energy unless they say so. The slab is Hf40N40, with its lowest 40 atoms held, in a cell of 1.03 nm² by 25 Å, with a dipole correction. Its k-mesh is 2×2 shifted for structures and 3×3 for energies, which are extrapolated from a Gaussian smearing of 0.2 eV. Each energy had a search for lower electronic states. rev-vdW-DF2's also tested for a magnet, and the other methods have spin only where it found one. Free molecules and solids were relaxed in rev-vdW-DF2 too, in cells and meshes of their own, and each method has one cutoff for them and the slab. Atoms count as bonded within 1.22 times the sum of their covalent radii plus 0.1 Å, and hollows of different stacking aren't told apart. Wavenumbers are with the slab held still, so by the reduced mass the stretch of a bond to one of its atoms is too low, by up to about half where that atom is much the lighter.", "search": "The learned potential PET-MAD relaxed 112 starts, which were made by docking it at random sites. It then tried 96 changes to the lowest. Another learned potential relaxed 144 more starts. DFT relaxed 2 of the proposed structures.", "known_errors": ["Against 9 binding energies of H, O and small molecules on Ru, Rh and Ir, derived from measurements, the mean absolute error was 0.33 eV (29% of the mean size) in rev-vdW-DF2, 0.49 (43%) in r²SCAN+rVV10, 0.33 (29%) in optB88-vdW and 0.29 (25%) in RPBE. In rev-vdW-DF2, all of them were too strong. RPBE's error is mostly that of NH₃ and two alkanes, which it binds too weakly or not at all. In rev-vdW-DF2, 7 differences between them of over 0.2 eV (0.61 on average) were 25% off, and 100% had the right sign. So rev-vdW-DF2 missed our pass mark (0.2 eV and 25%, with differences under 50% off and 85% right in sign). Trends between faces are barely tested. No measured case had a halogen, a precursor or a large ligand, or was on Mo or a compound.", "In all 26 whole reactions that were checked against tabulated enthalpies (of metal halides, carbonyls and RuO₄), all four methods put the way from the gaseous precursor to the film too far uphill, by a mean 1.6 to 1.9 eV a molecule (47% to 57% of the mean size). Their spread doesn't show this error, and how it's shared among the steps is unknown.", "A random 75 early fragments were searched again, about three times as hard and from another seed. In rev-vdW-DF2 that found a state over 0.1 eV lower (3% of a mean formation energy) in 6 of them, by at most 0.8 eV. The larger ones among them had had about 50 to 65 starts on PET-MAD, where later ones have 112."], "first_starts_that_became_something_else_on_PET-MAD": {"Hf(NH2)CpCl* + Cl*": 10, "Hf(cyclo[CHCHCHCHCHCl])(NH2)Cl*": 1}, "formation_energy_eV": {"reaction": "Hf(solid) + 5 CH4(g) + 2 HCl(g) + NH3(g) → Hf(NH2)CpCl2* + 9 H2(g)", "rev-vdW-DF2": -2.38, "r²SCAN+rVV10": -2.55, "optB88-vdW": -2.82, "RPBE": 0.53, "range": "3.35 eV, 162% of their mean size (0.44 eV without RPBE)", "signs": "differ, but only by RPBE's"}, "in_rev-vdW-DF2": {"bonded": "Hf to 4 Hf and 1 N; C to 1 Hf; Cl to 1 Hf (×2); N to 1 Hf", "bonds_to_the_slab_Å": {"Hf1–N(s)": [2.28], "Hf1–Hf(s)": [3.08, 3.25, 3.32, 3.47], "C8–Hf(s)": [2.82], "Cl12–Hf(s)": [2.58], "Cl13–Hf(s)": [2.56], "N14–Hf(s)": [2.24]}, "own_bonds_Å": {"Hf1–C2": 2.54, "Hf1–C4": 2.55, "C2–C4": 1.42, "Hf1–C6": 2.51, "C4–C6": 1.42, "Hf1–C8": 2.46, "C6–C8": 1.43, "Hf1–C10": 2.5, "C2–C10": 1.42, "C8–C10": 1.43, "Hf1–Cl12": 2.65, "Hf1–Cl13": 2.64, "Hf1–N14": 2.23}, "bader_charge_e": -0.86, "bader_charges_e": {"Hf1": 1.82, "C2": -0.14, "C4": -0.14, "C6": -0.14, "C8": -0.28, "C10": -0.14, "Cl12": -0.72, "Cl13": -0.72, "N14": -1.31}, "work_function_eV": {"clean": 2.87, "with_it": 3.06}, "d_band_centre_of_the_bonded_atoms_when_clean_eV": 1.44, "largest_move_of_a_slab_atom_Å": 0.14, "wavenumbers_cm-1": "52 60 76 78 89 129 138 153 177 203 226 238 242 257 274 290 400 433 528 586 591 687 695 775 784 806 829 836 872 894 979 1007 1044 1055 1113 1237 1350 1355 1409 1419 1494 2984 3115 3131 3141 3152 3358 3456", "poses_and_their_eV_above_it_on_the_structures_mesh": [["Hf to 4 Hf and 1 N; C to 1 Hf; Cl to 1 Hf (×2); N to 1 Hf", 0.0], ["Hf to 4 Hf and 1 N; C to 1 Hf; Cl to 1 Hf (×2); N to 1 Hf", 0.1]], "structure_Å": "Hf1 0.00 0.00 2.31; C2 0.11 -1.27 4.51; H3 0.93 -1.06 5.18; C4 -1.15 -0.61 4.49; H5 -1.46 0.18 5.17; C6 -1.92 -1.16 3.44; H7 -2.93 -0.88 3.15; C8 -1.13 -2.14 2.76; H9 -1.52 -2.90 2.07; C10 0.12 -2.22 3.46; H11 0.94 -2.87 3.19; Cl12 1.19 2.35 2.57; Cl13 2.55 -0.64 2.50; N14 -1.70 1.45 2.22; H15 -2.52 1.24 2.78; H16 -1.40 2.40 2.46; Hf(s) -1.90 1.26 0.00; Hf(s) 1.19 2.29 -0.01; Hf(s) 2.22 -0.80 -0.03; Hf(s) -0.87 -1.81 -0.02; N(s) 0.18 0.27 0.05"}, "run_times": ["a search for a fragment's poses with the learned potential PET-MAD (96 atoms): 754 s on 16 vCPUs (AMD EPYC).", "relaxations with a learned potential, and not DFT (96 atoms): 39 s on one shared H100.", "rev-vdW-DF2 relaxation of a slab, 3 runs (80 to 96 atoms): 41 to 673 s each on 16 vCPUs (AMD EPYC, Intel Xeon).", "rev-vdW-DF2 single point on a slab, with a search for lower electronic states, 3 runs (80 to 96 atoms): 50 to 641 s each on 16 vCPUs (AMD EPYC, Intel Xeon).", "r²SCAN+rVV10 single point on a slab, with a search for lower electronic states, 2 runs (80 to 96 atoms): 185 to 574 s each on 16 vCPUs (AMD EPYC, Intel Xeon).", "optB88-vdW single point on a slab, with a search for lower electronic states, 2 runs (80 to 96 atoms): 68 to 132 s each on 16 vCPUs (AMD EPYC).", "RPBE single point on a slab, with a search for lower electronic states, 2 runs (80 to 96 atoms): 60 to 72 s each on 16 vCPUs (AMD EPYC).", "rev-vdW-DF2 force constants of an adsorbate by finite differences in the DFT code, 3 runs (96 atoms): 881 to 1,011 s each on 16 vCPUs (AMD EPYC, Intel Xeon)."]}